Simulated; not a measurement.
{"layers_of": "CH3", "formula": "CH3", "series": "Only the coverage changes.", "face": "RuAl(110)", "about": "Part of a network of reactions for the thermal atomic layer deposition of RuAl on itself. The slab was cut from the crystal at rev-vdW-DF2's lattice (a = 2.993 Å), and is 6.3 Å thick, with its lowest 50% of atoms held and Al and Ru outermost. In rev-vdW-DF2 its surface energy is 42% above that of the lowest face that was tried, (100), at chemical potentials midway between those of the film's equilibria with its two neighbouring solids. In rev-vdW-DF2's tests of this slab with Cl, CO and an adatom, a finer k-mesh than the energies' moved an energy of adsorption by up to 0.007 eV (0.4%), a wider cell (where the site was the same) by 0.01 eV (0.6%), and more held layers by 0.05 eV (2.7%), where the percentages are of those energies' mean size. The clean slab has no moment in rev-vdW-DF2, but r²SCAN+rVV10 has a magnetic state that is 1 meV an atom lower, which isn't used.", "method": "Plane-wave PAW DFT in our DFT code. rev-vdW-DF2 made the structures and vibrations, from starts that learned potentials proposed, and r²SCAN+rVV10, optB88-vdW and RPBE are single points on those structures. optB88-vdW is close kin to rev-vdW-DF2, so their agreement shows little. RPBE has no dispersion, so it binds large fragments too weakly, to the slab and to each other. A star marks what is adsorbed. Energies are electronic, with no zero-point energy unless they say so. PET-MAD ran with D3 dispersion. The slab is Al32Ru32, with its lowest 32 atoms held, in a cell of 1.01 nm² by 22.5 Å, with a dipole correction. Its k-mesh is 2×2 shifted for structures and 3×3 for energies, which are extrapolated from a Gaussian smearing of 0.2 eV. Each energy had a search for lower electronic states. rev-vdW-DF2's also tested for a magnet, and the other methods have spin only where it found one. Each layer is the lowest that was found with every copy whole and touching the slab, and with no atom of the slab over about 1.8 Å from its site. It has to repeat with the cell, so an order that doesn't fit is missed. Copies may not come within bonding distance, of about 1.25 single bonds, except by metal, Si or B atoms, or as bare P. Nothing here tests a layer against breaking up, or against a compound of the film.", "known_errors": ["Against 9 binding energies of H, O and small molecules on Ru, Rh and Ir, derived from measurements, the mean absolute error was 0.33 eV (29% of the mean size) in rev-vdW-DF2, 0.49 (43%) in r²SCAN+rVV10, 0.33 (29%) in optB88-vdW and 0.29 (25%) in RPBE. In rev-vdW-DF2, all of them were too strong. RPBE's error is mostly that of NH₃ and two alkanes, which it binds too weakly or not at all. In rev-vdW-DF2, 7 differences between them of over 0.2 eV (0.61 on average) were 25% off, and 100% had the right sign. So rev-vdW-DF2 missed our pass mark (0.2 eV and 25%, with differences under 50% off and 85% right in sign). Trends between faces are barely tested. No measured case had a halogen, a precursor or a large ligand, or was on Mo or a compound.", "Against the 7 densest layers seen in vacuum on Ru and Rh, the mean absolute error was 0.10 of a layer (17% of the mean size) in rev-vdW-DF2, 0.14 (23%) in r²SCAN+rVV10, 0.10 (17%) in optB88-vdW and 0.08 (14%) in RPBE. Ours end where one more molecule binds by under 30 kT, partly at assumed temperatures, and Cl's and Br's were 56% and 31% too dense in rev-vdW-DF2, though slow sticking may limit the measured ones. Against 2 measured falls of binding with coverage on Ru, the mean absolute error was 0.18 eV (41% of the mean size) in rev-vdW-DF2, 0.15 (34%) in r²SCAN+rVV10, 0.18 (40%) in optB88-vdW and 0.07 (16%) in RPBE. So rev-vdW-DF2 met our pass mark (20% in the layers, and 0.2 eV and 50% in the falls). No measured case was of a large ligand, or on Mo or a compound.", "For 42 random fragments and faces, a search twice as long from another seed differed by 0.010 eV a copy on average over 216 counts (4% of their mean change with coverage), and 0.24 at worst, where no atom of the slab had moved by over 0.8 Å. Where one had, it was 0.037 eV a copy on average over 69 counts (11% of their mean change with coverage), and 0.23 at worst.", "In 54 random cases with no spin in the narrower cells, VASP's r²SCAN+rVV10 gave the changes in a copy's mean energy with coverage within 0.011 eV of this program's on average (2.4% of their mean size), and 0.05 eV at worst."], "search": "At each count the learned potential PET-MAD began 80 to 112 relaxations, of ordered and random arrangements and of changes to the lowest. Another learned potential also ranked the lowest, with short anneals. DFT relaxed up to 4 of each count, and a lower one may exist.", "reaction": "CH3(g) → CH3*", "how_to_read": "A further copy's energy is the mean for those added since the row before. Structures have z from the clean slab's highest atom, and leave out H. Distances between copies leave out H. Only the last listed copy vibrates, with everything else still, and it needn't be a typical one.", "clean_face_in_rev-vdW-DF2": {"sides_Å": [[10.37, 0.0], [-3.46, 9.77]], "repeats_of_its_smallest_cell": 8, "work_function_eV": 4.91, "highest_atoms_Å": "Al 6.91 6.11 -2.12; Al 1.73 6.11 -2.12; Al 5.18 3.67 -2.12; Al 8.64 1.22 -2.12; Al 0.00 3.67 -2.12; Al 3.46 1.22 -2.12; Al 3.46 8.55 -2.12; Al -1.73 8.55 -2.12; Ru 4.32 6.11 -2.13; Ru -0.86 6.11 -2.13; Ru 2.59 3.67 -2.13; Ru 6.05 1.22 -2.13; Ru 7.78 3.67 -2.13; Ru 0.86 1.22 -2.13; Ru 0.86 8.55 -2.13; Ru 6.05 8.55 -2.13; Al 5.18 7.33 0.00; Al 0.00 7.33 0.00; Al 3.46 4.89 0.00; Al 6.91 2.44 0.00; Al -1.72 4.88 0.00; Al 1.73 2.44 0.00; Al 5.18 0.00 0.00; Al 0.00 0.00 0.00; Ru 6.05 4.89 -0.03; Ru 0.87 4.89 -0.03; Ru 4.32 2.44 -0.03; Ru 7.78 0.00 -0.03; Ru -0.86 2.44 -0.03; Ru 2.59 0.00 -0.03; Ru 2.59 7.33 -0.03; Ru -2.59 7.33 -0.03"}, "layers": [{"copies": 1, "per_nm²": 1.0, "each_further_copy_eV": {"rev-vdW-DF2": -2.2, "r²SCAN+rVV10": -2.17, "optB88-vdW": -2.08, "RPBE": -1.58, "range": "0.62 eV, 31% of their mean size (0.12 eV without RPBE)", "signs": "agree"}, "in_rev-vdW-DF2": {"copies_by_their_bonds": {"C to 1 Al and 2 Ru": 1}, "bonds_to_the_slab_Å": {"C–Al": "2.26", "C–Ru": "2.29"}, "mean_bader_charge_e": -0.5, "work_function_eV": 4.64, "largest_move_of_a_slab_atom_Å": 0.09, "the_last_copy's_wavenumbers_cm-1": "181 242 329 349 545 629 1200 1254 1330 2608 2629 2904", "structure_Å": "C 0.54 3.29 1.67"}}, {"copies": 4, "per_nm²": 3.9, "each_further_copy_eV": {"rev-vdW-DF2": -2.26, "r²SCAN+rVV10": -2.25, "optB88-vdW": -2.14, "RPBE": -1.62, "range": "0.64 eV, 31% of their mean size (0.12 eV without RPBE)", "signs": "agree"}, "mean_of_all_copies_eV": {"rev-vdW-DF2": -2.24, "r²SCAN+rVV10": -2.23, "optB88-vdW": -2.13, "RPBE": -1.61}, "in_rev-vdW-DF2": {"copies_by_their_bonds": {"C to 1 Al and 2 Ru": 4}, "bonds_to_the_slab_Å": {"C–Al": "2.26", "C–Ru": "2.29"}, "to_the_nearest_other_copy_Å": "4.20", "mean_bader_charge_e": -0.52, "work_function_eV": 3.92, "largest_move_of_a_slab_atom_Å": 0.08, "the_last_copy's_wavenumbers_cm-1": "198 248 308 352 560 645 1192 1254 1329 2595 2613 2885", "structure_Å": "C 5.71 3.29 1.65; C -1.20 8.18 1.65; C 2.94 8.92 1.64; C -0.52 4.03 1.64"}}, {"copies": 6, "per_nm²": 5.9, "each_further_copy_eV": {"rev-vdW-DF2": -1.89, "r²SCAN+rVV10": -1.77, "optB88-vdW": -1.82, "RPBE": -1.31, "range": "0.58 eV, 34% of their mean size (0.12 eV without RPBE)", "signs": "agree"}, "mean_of_all_copies_eV": {"rev-vdW-DF2": -2.13, "r²SCAN+rVV10": -2.08, "optB88-vdW": -2.02, "RPBE": -1.51}, "in_rev-vdW-DF2": {"copies_by_their_bonds": {"C to 2 Ru; H to 1 Ru": 4, "C to 1 Al and 2 Ru; H to 1 Ru": 2}, "bonds_to_the_slab_Å": {"C–Al": "2.30 to 2.34", "C–Ru": "2.17 to 2.45", "H–Ru": "1.84 to 1.92"}, "to_the_nearest_other_copy_Å": "2.79 to 3.42", "mean_bader_charge_e": -0.38, "work_function_eV": 3.91, "largest_move_of_a_slab_atom_Å": 0.3, "the_last_copy_is_bonded": "C to 2 Ru; H to 1 Ru", "the_last_copy's_wavenumbers_cm-1": "146 250 406 435 643 720 1224 1296 1455 2391 2905 2963", "structure_Å": "C 5.32 3.63 1.88; C -1.05 8.13 1.72; C 3.37 8.64 1.88; C -0.46 4.12 1.73; C 8.70 0.94 2.00; C 6.54 6.17 1.97"}}, {"copies": 8, "per_nm²": 7.9, "each_further_copy_eV": {"rev-vdW-DF2": -1.52, "r²SCAN+rVV10": -1.45, "optB88-vdW": -1.47, "RPBE": -0.81, "range": "0.71 eV, 54% of their mean size (0.07 eV without RPBE)", "signs": "agree"}, "mean_of_all_copies_eV": {"rev-vdW-DF2": -1.97, "r²SCAN+rVV10": -1.92, "optB88-vdW": -1.89, "RPBE": -1.34}, "in_rev-vdW-DF2": {"copies_by_their_bonds": {"C to 2 Ru; H to 1 Ru": 4, "C to 1 Al and 1 Ru": 2, "C to 1 Al and 2 Ru; H to 1 Ru": 2}, "bonds_to_the_slab_Å": {"C–Al": "2.25 to 2.42", "C–Ru": "2.18 to 2.44", "H–Ru": "1.84 to 1.93"}, "to_the_nearest_other_copy_Å": "2.81 to 3.08", "mean_bader_charge_e": -0.4, "work_function_eV": 3.83, "largest_move_of_a_slab_atom_Å": 0.28, "the_last_copy_is_bonded": "C to 2 Ru; H to 1 Ru", "the_last_copy's_wavenumbers_cm-1": "128 282 350 408 668 817 1227 1328 1493 2230 2914 2957", "structure_Å": "C -2.19 9.78 2.04; C 3.92 8.39 1.92; C 1.04 6.76 1.71; C 8.35 1.30 1.86; C 1.40 3.75 2.05; C 4.22 0.81 1.70; C 4.92 4.04 1.93; C 6.93 6.01 1.88"}}, {"copies": 9, "per_nm²": 8.9, "each_further_copy_eV": {"rev-vdW-DF2": -1.33, "r²SCAN+rVV10": -1.15, "optB88-vdW": -1.35, "RPBE": -0.46, "range": "0.89 eV, 83% of their mean size (0.20 eV without RPBE)", "signs": "agree"}, "mean_of_all_copies_eV": {"rev-vdW-DF2": -1.9, "r²SCAN+rVV10": -1.83, "optB88-vdW": -1.83, "RPBE": -1.24}, "in_rev-vdW-DF2": {"copies_by_their_bonds": {"C to 1 Al and 1 Ru": 4, "C to 1 Al and 2 Ru; H to 1 Ru": 2, "C to 2 Ru; H to 1 Ru": 2, "C to 1 Ru": 1}, "bonds_to_the_slab_Å": {"C–Al": "2.29 to 2.46", "C–Ru": "2.16 to 2.40", "H–Ru": "1.86 to 1.93"}, "to_the_nearest_other_copy_Å": "2.73 to 3.15", "mean_bader_charge_e": -0.41, "work_function_eV": 4.05, "largest_move_of_a_slab_atom_Å": 0.26, "the_last_copy_is_bonded": "C to 2 Ru; H to 1 Ru", "the_last_copy's_wavenumbers_cm-1": "231 282 348 414 631 807 1207 1336 1489 2233 2927 2964", "structure_Å": "C 5.82 3.02 1.75; C 3.19 8.73 1.80; C -3.12 8.63 2.04; C 1.60 3.77 1.99; C 1.22 6.72 1.79; C 4.98 5.83 1.91; C 9.19 2.28 2.13; C 8.34 6.14 2.04; C 3.72 1.05 1.80"}}, {"copies": 10, "per_nm²": 9.9, "each_further_copy_eV": {"rev-vdW-DF2": -0.7, "r²SCAN+rVV10": -0.54, "optB88-vdW": -0.73, "RPBE": 0.19, "range": "0.92 eV, 170% of their mean size (0.19 eV without RPBE)", "signs": "differ, but only by RPBE's"}, "mean_of_all_copies_eV": {"rev-vdW-DF2": -1.78, "r²SCAN+rVV10": -1.71, "optB88-vdW": -1.72, "RPBE": -1.1}, "in_rev-vdW-DF2": {"copies_by_their_bonds": {"C to 1 Al and 1 Ru": 6, "C to 1 Ru": 2, "C to 1 Al and 2 Ru; H to 1 Ru": 1, "C to 2 Ru; H to 1 Ru": 1}, "bonds_to_the_slab_Å": {"C–Al": "2.25 to 2.51", "C–Ru": "2.14 to 2.41", "H–Ru": "1.90 to 1.91"}, "to_the_nearest_other_copy_Å": "2.64 to 3.13", "mean_bader_charge_e": -0.4, "work_function_eV": 4.21, "largest_move_of_a_slab_atom_Å": 0.31, "the_last_copy_is_bonded": "C to 1 Al and 1 Ru", "the_last_copy's_wavenumbers_cm-1": "234 316 396 417 611 744 1188 1415 1438 2941 2996 3084", "structure_Å": "C 9.20 -0.02 1.95; C 3.53 3.61 1.81; C 1.04 6.35 1.79; C 6.46 4.54 2.17; C 4.05 -0.19 1.98; C 3.91 7.16 1.95; C 7.97 7.28 2.11; C 6.86 1.22 1.92; C -0.32 3.94 1.78; C 1.73 1.07 2.03"}}, {"copies": 11, "per_nm²": 10.9, "each_further_copy_eV": {"rev-vdW-DF2": -0.05, "r²SCAN+rVV10": 0.23, "optB88-vdW": 0.05, "RPBE": 0.88, "range": "0.93 eV, 307% of their mean size (0.28 eV without RPBE)", "signs": "differ"}, "mean_of_all_copies_eV": {"rev-vdW-DF2": -1.63, "r²SCAN+rVV10": -1.53, "optB88-vdW": -1.56, "RPBE": -0.92}, "in_rev-vdW-DF2": {"copies_by_their_bonds": {"C to 1 Ru": 7, "C to 1 Al and 1 Ru": 2, "C to 1 Al and 2 Ru; H to 1 Al; H to 1 Ru": 1, "C to 2 Al and 1 Ru": 1}, "bonds_to_the_slab_Å": {"C–Al": "2.17 to 2.48", "C–Ru": "2.12 to 2.23", "H–Al": "2.00", "H–Ru": "1.75"}, "to_the_nearest_other_copy_Å": "2.55 to 3.02", "mean_bader_charge_e": -0.35, "work_function_eV": 4.5, "largest_move_of_a_slab_atom_Å": 0.32, "the_last_copy_is_bonded": "C to 2 Al and 1 Ru", "the_last_copy's_wavenumbers_cm-1": "277 313 391 435 588 739 1245 1350 1409 2660 2980 3010", "structure_Å": "C 3.45 7.01 2.19; C 4.56 1.79 2.34; C 1.95 0.54 1.99; C 7.37 0.45 2.00; C 0.93 4.69 2.13; C 6.43 7.83 1.87; C 4.47 4.22 1.55; C -0.60 2.09 2.17; C 7.24 4.32 1.90; C -1.51 6.95 2.06; C 1.20 8.16 1.71"}}, {"copies": 12, "per_nm²": 11.8, "each_further_copy_eV": {"rev-vdW-DF2": 0.34, "r²SCAN+rVV10": 0.24, "optB88-vdW": 0.54, "RPBE": 1.21, "range": "0.97 eV, 167% of their mean size (0.30 eV without RPBE)", "signs": "agree"}, "mean_of_all_copies_eV": {"rev-vdW-DF2": -1.46, "r²SCAN+rVV10": -1.38, "optB88-vdW": -1.38, "RPBE": -0.74}, "in_rev-vdW-DF2": {"copies_by_their_bonds": {"C to 1 Ru": 4, "C to 1 Al and 1 Ru; H to 1 Al": 2, "C to 1 Al and 1 Ru": 2, "C to 1 Al and 2 Ru; H to 1 Al; H to 1 Ru": 2, "C to 2 Ru; H to 1 Ru": 2}, "bonds_to_the_slab_Å": {"C–Al": "2.13 to 2.45", "C–Ru": "2.17 to 2.30", "H–Al": "1.94 to 2.00", "H–Ru": "1.80 to 1.82"}, "to_the_nearest_other_copy_Å": "2.54 to 2.59", "mean_bader_charge_e": -0.37, "work_function_eV": 4.1, "largest_move_of_a_slab_atom_Å": 0.54, "the_last_copy_is_bonded": "C to 2 Ru; H to 1 Ru", "the_last_copy's_wavenumbers_cm-1": "320 365 428 510 709 905 1233 1380 1549 2139 2989 3031", "structure_Å": "C 5.10 1.64 2.43; C 3.37 6.53 2.43; C 10.00 0.92 1.87; C 6.50 7.65 1.99; C 0.85 6.67 1.61; C 8.23 2.76 1.99; C -0.91 9.07 2.33; C 2.57 1.78 1.61; C 5.12 4.11 1.81; C -2.10 5.81 1.87; C 0.82 4.18 2.33; C 3.39 8.99 1.81"}}], "denser_layers": "With 13 copies DFT's relaxations left no such layer: a copy broke up (6 starts); two copies came within bonding distance (1 start). So the last row is where the search ended, and a real layer may saturate before or after it.", "whether_the_methods_agree_on_further_copies": {"margin_eV": 0.05, "on_each_member's_sign": {"agree": 6, "disagree": 2}, "on_each_pair's_order": {"agree": 26, "disagree": 0, "too_close_to_tell": 2}}, "run_times": ["a search for a fragment's layers with the learned potential PET-MAD (120 atoms): 4,681 s on 16 vCPUs (Intel Xeon).", "anneals by molecular dynamics, and relaxations with a learned potential, and not DFT, 10 runs (68 to 120 atoms): 87 to 147 s each on one shared H100.", "relaxations with a learned potential, and not DFT, 10 runs (68 to 120 atoms): 1 to 4 s each on one shared H100.", "rev-vdW-DF2 relaxation of a slab in our DFT code, 42 runs (64 to 120 atoms): 22 to 563 s each on 16 vCPUs (AMD EPYC, Intel Xeon).", "rev-vdW-DF2 single point on a slab in our DFT code, with a search for lower electronic states, 10 runs (64 to 112 atoms): 40 to 566 s each on 16 vCPUs (AMD EPYC, Intel Xeon).", "r²SCAN+rVV10 single point on a slab in our DFT code, with a search for lower electronic states, 9 runs (64 to 112 atoms): 60 to 489 s each on 16 vCPUs (AMD EPYC, Intel Xeon).", "optB88-vdW single point on a slab in our DFT code, with a search for lower electronic states, 9 runs (64 to 112 atoms): 27 to 61 s each on 16 vCPUs (AMD EPYC, Intel Xeon).", "RPBE single point on a slab in our DFT code, with a search for lower electronic states, 9 runs (64 to 112 atoms): 22 to 61 s each on 16 vCPUs (AMD EPYC, Intel Xeon).", "rev-vdW-DF2 force constants of an adsorbate by finite differences in our DFT code, 8 runs (68 to 112 atoms): 217 to 434 s each on 16 vCPUs (AMD EPYC, Intel Xeon)."]}